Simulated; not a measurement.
{"formula": "Sc5PdAg4", "space_group": "P4/mmm", "property": "plasma frequency and Fermi velocity", "method": {"name": "r²SCAN", "program": "The DFT code and BoltzTraP2 26.3.1", "known_error": "In our tests on 28 metals, its plasma frequencies missed the measured ones by 13% in the median and were mostly too high, most of all in the magnets Fe and FeSn, at 1.7 and 2.6 times the measured."}, "notes": ["BoltzTraP2 interpolated the bands from 693 irreducible k-points. The sums over the Fermi surface are at 300 K, without spin–orbit coupling. The plasma frequency is Drude's, unscreened. All electrons are taken to have one mean free path λ, which isn't calculated. Correlations that make electrons heavier are left out."], "structure": {"cell": {"a": 3.384, "c": 17.023}, "sites": [["Sc", "1a", 0, 0, 0], ["Sc", "2g", 0, 0, 0.203], ["Sc", "2g", 0, 0, 0.4068], ["Pd", "1d", 0.5, 0.5, 0.5], ["Ag", "2h", 0.5, 0.5, 0.1007], ["Ag", "2h", 0.5, 0.5, 0.3044]], "relaxed_in": "r²SCAN", "starting_structure": "a calculated one from the Alexandria database"}, "values": {"plasma_frequency_eV": 4.84, "rms_fermi_velocity_1e5_m_per_s": 5.16, "resistivity_times_mean_free_path_1e-16_ohm_m2": 11.3, "lowest_plasma_frequency_eV": 4.2, "highest_plasma_frequency_eV": 5.13, "resistivity_times_mean_free_path_along_best_axis_1e-16_ohm_m2": 10.1, "resistivity_times_mean_free_path_along_worst_axis_1e-16_ohm_m2": 14.7}, "ground_state": {"method": "r²SCAN", "program": "dft", "energy_above_hull_meV_per_atom": 2, "magnetic_order": "none"}, "notes_on_the_results": {"notes": ["The plasma frequency is 5.13 eV in the ab plane and 4.20 along c, with a root mean square of 4.84. On their own k-mesh, these sums have 0.66 states per eV and atom at the Fermi level.", "The resistivity times λ is 10.1 × 10⁻¹⁶ Ω m² in the ab plane and 14.7 along c, with a harmonic mean of 11.3."]}, "run_times": {"this_property": ["r²SCAN single point with band energies (10 atoms, 256 k-points, bands at 56 k-points): 18 s on 4 vCPUs (AMD EPYC).", "r²SCAN single point with band energies, 6 runs (10 atoms, 256 k-points): from 11 s (bands at 275 k-points) to 22 s (bands at 693 k-points) on 16 vCPUs (AMD EPYC), summing to 1.7 min.", "BoltzTraP2, band interpolation and Boltzmann transport, 4 runs (10 atoms, 9 bands): from 7 s (56 irreducible k-points) to 11 s (693 irreducible k-points) on 4 vCPUs (AMD EPYC), summing to 33 s.", "Together these used 31 vCPU-minutes."]}}